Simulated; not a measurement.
{"formula": "Co3B7O13Cl", "space_group": "R3c", "property": "surface energy and band edges", "of": {"face": "(0 1 -1 5)", "terminations": ["Cl (out of O4Cl), with O (out of CoO2) at 0.29 Å, 2 Co at 0.55 Å, 2 O (out of BO4) at 0.73 Å and O at 1.28 Å beneath it as cut", "BO, with BO2 (out of BO4) at 0.19 Å, CoO (out of CoO2) at 0.50 Å, 4 O (out of O4Cl) at 0.76 Å and O at 1.06 Å beneath it as cut"]}, "method": {"name": "r²SCAN+U (U = 2.3 eV on Co) on a slab", "program": "dft"}, "notes": ["The cut isn't flat, but goes round some atoms.", "The cut breaks 5.8 B–O (1.37 to 1.46 Å) and 5.8 Co–O (2.03 to 2.08 Å) bonds per nm², for the two new faces together.", "The slab's two sides differ, so its energy and stress are their means, and any pair of numbers is in the order of the terminations.", "With a U, the d or f electrons at a face may have several states, and no other was sought.", "The slab is bare and stoichiometric. A learned potential (PET-OMat) chose its cut.", "The remaining notes are on the crystal's structure and ground state.", "In our tests on oxides, the gap in r²SCAN with a U missed measured ones by 0.5 eV on average, and was about as often too wide as too narrow.", "r²SCAN+U can choose the wrong magnetic order, or give one to a crystal that really has none."], "caution": "Some of these results are doubtful; see the notes after them.", "values": {"mean_surface_energy_J_per_m2": null, "ionisation_energy_eV": null, "electron_affinity_eV": null}, "structure": {"cell": {"a": 8.546, "c": 21.026}, "sites": [["Co", "18b", 0.0384, 0.5177, 0], ["B", "6a", 0, 0, 0.1085], ["B", "18b", 0.0037, 0.5017, 0.2564], ["B", "18b", 0.1019, 0.2043, 0.4783], ["O", "6a", 0, 0, 0.4956], ["O", "18b", 0.0002, 0.1601, 0.6115], ["O", "18b", 0.0229, 0.2212, 0.9191], ["O", "18b", 0.0259, 0.4377, 0.6949], ["O", "18b", 0.0709, 0.3759, 0.1372], ["Cl", "6a", 0, 0, 0.2736]], "relaxed_in": "r²SCAN+U (U = 2.3 eV on Co)", "starting_structure": "a calculated one from the Materials Project", "slab": {"atoms": 240, "thickness_A": 18.3, "surface_cell": {"a": 8.55, "b": 14.82, "gamma": 73.2}}}, "ground_state": {"method": "r²SCAN+U", "program": "dft", "energy_above_hull_meV_per_atom": 0, "magnetic_order": "antiferromagnetic"}, "notes_on_the_results": {"notes": ["As cut, the slab has an electric field inside, from a polar cut or from charge that passes between its sides, and it wasn't relaxed. Another termination of this face needn't have one. Such a field tilts a slab's levels, and makes its energy depend on its thickness. So its figures are unreliable, and none is given as a value."], "on_the_method": {"known_error": "None applies, since it gives no value."}}, "run_times": {"this_property": ["The learned potential PET-OMat, first guess at the structure, which DFT may not use (48 atoms): 14 s on 4 vCPUs (Intel Xeon).", "The learned potential PET-OMat, screening and relaxations of candidate slabs, 8 runs: from 10 s (at most 96 atoms) to 17 min (at most 200 atoms, 9 faces) on 16 vCPUs, summing to 38 min.", "r²SCAN+U single point, 21 runs (spin-polarised): from 60 s (48 atoms, 36 k-points) to 97 min (144 atoms, 49 k-points, cell with vacuum) on 16 vCPUs (Intel Xeon), summing to 8.1 h.", "r²SCAN+U single point, 5 runs (spin-polarised, cell with vacuum): from 53 min (240 atoms, 28 k-points) to 4.4 h (240 atoms, 35 k-points) on 32 vCPUs (Intel Xeon), summing to 9.2 h.", "r²SCAN+U relaxation in a fixed cell, 3 runs (spin-polarised): from 2.5 min (48 atoms, 36 k-points, 6 steps) to 41 min (240 atoms, 4 k-points, cell with vacuum, 14 steps) on 16 vCPUs (Intel Xeon), summing to 64 min.", "r²SCAN+U single point with band energies, 2 runs (spin-polarised): 39 s (48 atoms, 16 k-points, bands at 1 k-point) and 22 min (240 atoms, 6 k-points, bands at 17 k-points, cell with vacuum) on 16 vCPUs (Intel Xeon).", "HSE06 single point (48 atoms, 16 k-points, spin-polarised): 6.1 min on 16 vCPUs (Intel Xeon).", "HSE06 single point, with its SCF unconverged (144 atoms, 2 k-points, spin-polarised, cell with vacuum): 44 min on 32 vCPUs (Intel Xeon).", "HSE06 single point (144 atoms, 2 k-points, spin-polarised, cell with vacuum): 9.4 h on 32 vCPUs (Intel Xeon).", "Together these used 784 vCPU-hours.", "These runs were for 7 cuts of its faces together."]}}